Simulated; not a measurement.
{"formula": "Ti2Pd2GaSb", "space_group": "I-42d", "property": "Pockels effect", "method": {"name": "r²SCAN perturbation theory for χ⁽²⁾, the Raman tensors, the Born charges and the vibrations at Γ, in a clamped cell at 0 K and at low optical frequency", "program": "The DFT code, with our own scripts for combining those by Veithen, Gonze and Ghosez's formula", "known_error": "The error of these figures isn't known, since our tests against measurement counted no such run."}, "notes": ["A direction in square brackets is a lattice vector's.", "The values leave out spin–orbit coupling.", "The remaining notes are on the crystal's structure and ground state.", "In an intermetallic compound, boride, carbide or silicide of a transition metal, the gap in r²SCAN can be too wide as well as too narrow."], "caution": "Some of these results are doubtful; see the notes after them.", "structure": {"cell": {"a": 6.068, "c": 12.092}, "sites": [["Ti", "8c", 0, 0, 0.2438], ["Pd", "8d", 0.242, 0.25, 0.125], ["Ga", "4a", 0, 0, 0], ["Sb", "4b", 0, 0, 0.5]], "relaxed_in": "r²SCAN", "starting_structure": "a calculated one from the Open Quantum Materials Database"}, "values": {"largest_r_pm_per_V": null, "largest_n3r_pm_per_V": null, "largest_n3r_over_the_permittivity_along_the_field_pm_per_V": null}, "ground_state": {"method": "r²SCAN", "program": "dft", "energy_above_hull_meV_per_atom": 8, "magnetic_order": "none"}, "notes_on_the_results": {"notes": ["This run failed a check, so its figures are only in these notes, as calculated, and aren't given as values. In r²SCAN the least direct gap is only 0.63 eV, under our limit of 0.7 eV, below which a response of third order depends strongly on the gap, and may not be converged.", "The electrons' response keeps r²SCAN's own gap, which is about 0.6 eV on its k-mesh, though a mesh can miss the band edges. The cell is clamped, as above its acoustic resonances, so the part that a piezoelectric strain adds is left out.", "r in pm/V, with its electrons' and its ions' parts in brackets, and x, y and z along a, b and c: r₆₃ = +0.39 (−0.38, +0.77), r₄₁ = +0.24 (−0.37, +0.61), and symmetry gives the rest.", "The largest coefficient for any polarisation of the light and direction of the field is 0.39 pm/V, for light polarised along [110] and a field along c. The clamped permittivity along that field is 27.5.", "Of that coefficient, taken as positive, the electrons give −0.38 pm/V and the ions +0.77. The ions' largest parts come from the vibrations at 232 cm⁻¹ (+0.68 pm/V, with its kinetic energy 58% on Ti and 36% on Pd), 201 cm⁻¹ (+0.17 pm/V, with 47% on Pd, 23% on Ga, 19% on Sb and 11% on Ti) and 194 cm⁻¹ (−0.12 pm/V, with 41% on Ga, 26% on Pd, 22% on Sb and 11% on Ti).", "The electrons' refractive index n at low frequency is 4.677 for light polarised across c and 4.686 along it. A field E changes the refractive index n by −n³rE/2.", "The product n³r reaches 40.0 pm/V, for about the same light and field as r.", "The ratio of n³r to the clamped permittivity along the field reaches 1.46 pm/V, for about the same light and field as r."]}, "run_times": {"this_property": ["r²SCAN DFPT Raman tensors and χ⁽²⁾ with their ground state (12 atoms, 4×4×4 k-mesh, 6×6×6 k-mesh for the density and further k-points of its own for the field's response): 6.6 min on 16 vCPUs (Intel Xeon).", "r²SCAN DFPT Γ-point phonons, permittivity and Born charges with their ground state (12 atoms, 200 k-points, further k-points of its own for the field's response): 2.3 min on 16 vCPUs (Intel Xeon).", "Together these used 2.4 vCPU-hours."]}}